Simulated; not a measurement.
{"formula": "BaC2", "space_group": "I4/mmm", "property": "electric field gradients and quadrupole couplings", "method": {"name": "r²SCAN", "program": "dft", "known_error": "In our tests on 74 crystals, 83 quadrupole couplings of various elements lay typically 10% from the measured ones, and within 25% four times in five, though small ones can be far off."}, "notes": ["The gradients are for atoms at rest. Vzz is the tensor's principal value of largest size. A coupling is the size of eQVzz/h, for the isotope's tabulated quadrupole moment Q (Stone, IAEA, INDC(NDS)-0833, 2021).", "The remaining notes are on the crystal's structure and ground state.", "A real form can lie above another if it is made at high pressure or temperature. DFT can also misrank two forms, as r²SCAN puts rutile above anatase, and hcp Co above bcc.", "The gap in r²SCAN is typically 20 to 30% too narrow, by our tests."], "structure": {"cell": {"a": 4.378, "c": 7.243}, "sites": [["Ba", "2a", 0, 0, 0], ["C", "4e", 0, 0, 0.4134]], "relaxed_in": "r²SCAN", "starting_structure": "a calculated one from the Materials Project"}, "values": {"sites": {"Ba": {"Vzz_1e21_V_per_m2": -7.37, "asymmetry": 0.0, "Vzz_axis": "along c (towards a neighbouring C)", "isotope": "137Ba", "quadrupole_coupling_size_MHz": 42.1, "highest_NQR_line_MHz": 21.0}, "C": {"Vzz_1e21_V_per_m2": -7.06, "asymmetry": 0.0}}}, "ground_state": {"method": "r²SCAN", "program": "dft", "energy_above_hull_meV_per_atom": 51, "magnetic_order": "none"}, "notes_on_the_results": {"notes": ["The remaining notes are on the crystal's structure and ground state.", "Another structure of this formula, one from the Materials Project in space group C2/c, lies 6 meV per atom below the crystal."]}, "run_times": {"this_property": ["r²SCAN single point with electric field gradients (3 atoms, 600 k-points): 4 s on 4 vCPUs (AMD EPYC)."]}}